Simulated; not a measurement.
{"formula": "C7H5ClN4O", "space_group": "P2_1/c", "property": "band gap", "method": {"name": "HSE06, without phonons or spin–orbit coupling, but for the values that name the coupling", "program": "dft", "known_error": "In our tests on crystals of molecules or rare-gas atoms, HSE06's gap was 2 to 4.6 eV narrower than our G₀W₀'s and 3.8 narrower than one measured band gap, though 0.3 above one edge of absorption."}, "notes": ["HSE06's band edges were sought on its k-mesh, at points where the ground state's bands lie at or near their edges, and where its own levels pointed to a narrower gap. So a place that symmetry doesn't fix is usually taken from those bands, and is only rough.", "Coordinates of k are in the reciprocal axes of the conventional cell."], "structure": {"cell": {"a": 7.297, "b": 6.109, "c": 17.831, "beta": 100.32}, "sites": [["C", "4e", 0.1435, 0.0305, 0.2251], ["C", "4e", 0.1635, 0.6288, 0.6714], ["C", "4e", 0.225, 0.4981, 0.8011], ["C", "4e", 0.2652, 0.6816, 0.1931], ["C", "4e", 0.3249, 0.6892, 0.8214], ["C", "4e", 0.3291, 0.7291, 0.9617], ["C", "4e", 0.3474, 0.6496, 0.2688], ["H", "4e", 0.066, 0.1791, 0.208], ["H", "4e", 0.0996, 0.6054, 0.6123], ["H", "4e", 0.213, 0.1245, 0.3439], ["H", "4e", 0.2804, 0.558, 0.1511], ["H", "4e", 0.4266, 0.503, 0.2874], ["O", "4e", 0.2275, 0.2099, 0.964], ["N", "4e", 0.3822, 0.2361, 0.0053], ["N", "4e", 0.4079, 0.72, 0.8994], ["N", "4e", 0.4049, 0.2429, 0.5798], ["N", "4e", 0.4572, 0.7445, 0.5236], ["Cl", "4e", 0.1003, 0.7166, 0.9625]], "relaxed_in": "r²SCAN+rVV10", "starting_structure": "a measured one from the Crystallography Open Database"}, "values": {"band_gap_eV": 4.63, "gap_type": "indirect", "valence_top_at": "near k = (0.26, 0, −0.6)", "conduction_bottom_at": "near k = (0.5, 0.36, −0.05)", "least_direct_gap_eV": 4.68, "least_direct_gap_at": "near k = (0.48, 0.18, −0.02)", "band_gap_with_spin_orbit_eV": 4.63}, "ground_state": {"method": "r²SCAN+rVV10", "program": "dft", "energy_above_hull_meV_per_atom": 482, "band_gap_eV": 3.71, "magnetic_order": "none"}, "notes_on_the_results": {"notes": ["Spin–orbit coupling doesn't change the gap in r²SCAN on this structure, and so is taken not to change HSE06's."]}, "run_times": {"this_property": ["HSE06 single point with band energies (72 atoms, 9 k-points, bands at 10 k-points): 84 s on 16 vCPUs (Intel Xeon).", "r²SCAN single point, 2 runs (72 atoms): 23 s (50 k-points) and 35 s (18 k-points) on 16 vCPUs (Intel Xeon).", "r²SCAN single point with band energies, 3 runs (72 atoms, 18 k-points): from 35 s (bands at 41 k-points) to 44 s (bands at 57 k-points) on 16 vCPUs (Intel Xeon), summing to 1.9 min.", "r²SCAN+SOC single point with band energies (72 atoms, 18 k-points, with a search for the band edges over many further k-points): 40 s on 16 vCPUs (Intel Xeon).", "Together these used 79 vCPU-minutes.", "Of these, the runs added for a study of the band edges with spin–orbit coupling (methods run: r²SCAN, r²SCAN+SOC) used 57 vCPU-minutes.", "A calculation may also rest on runs that weren't added for it."]}}